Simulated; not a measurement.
{"formula": "Zn2GeO4", "space_group": "R-3", "property": "relaxed structure and ground state", "method": {"name": "r²SCAN+D3", "program": "dft", "in_general": "The crystal is relaxed with density functional theory in a plane-wave PAW code, using r²SCAN+D3, with spin. That is r²SCAN, a meta-GGA functional, with the D3(BJ) correction for dispersion forces. DFT starts from a learned potential's guess (PET-MAD or PET-OMat) where that lies near the starting structure, and from the starting structure too where the guess goes far. A few collinear magnetic orders are tried wherever a moment survives, and the relaxation keeps the starting symmetry unless such an order lowers it. All this is at 0 K, for perfectly ordered crystals, without zero-point energy, spin–orbit coupling or a Hubbard U. D3 adds an attraction between pairs of atoms, whose strength goes by their elements and their numbers of neighbours. It is used with Becke–Johnson damping and without its three-body term. D4 has one, but its pair terms differ too, since they depend on charges and have other fitted numbers. In the binding between layers, chains or molecules, that difference outweighed the triples in about half of 38 crystals that we compared. For some elements the pairs' strength can change abruptly with the number of neighbours, which put steps of up to 75 meV per atom in the energies of their measured crystals as we scaled the cells. Such steps turned up with Cr, Mn, Fe, Co, Ni, Ge, Mo, Tc, Ru, Pd, In, Sn, W, Re, Tl and Pb, though seldom with some of them."}, "notes": ["The dispersion term of r²SCAN+D3 can change abruptly with an atom's number of neighbours. As we scaled measured crystals' cells, this put steps of up to 5 meV per atom in the energies of some with Ge. We didn't check this crystal or its elements' references for such a step. One could make its cell and energy wrong."], "values": {"volume_Å3_per_atom": 13.17, "density_g_per_cm3": 4.82, "formation_energy_eV_per_atom": -1.749, "band_gap_eV": 2.76, "least_direct_gap_eV": 2.76, "magnetic_order": "none"}, "structure": {"cell": {"a": 14.204, "c": 9.496}, "sites": [["Zn", "18f", 0.0227, 0.2121, 0.0843], ["Zn", "18f", 0.0252, 0.2158, 0.4172], ["Ge", "18f", 0.0206, 0.2149, 0.7498], ["O", "18f", 0.0029, 0.3283, 0.7485], ["O", "18f", 0.0851, 0.209, 0.9037], ["O", "18f", 0.0888, 0.2112, 0.5975], ["O", "18f", 0.102, 0.2141, 0.2503]], "relaxed_in": "r²SCAN+D3", "starting_structure": "a measured one from the Crystallography Open Database", "before_relaxation": {"space_group": "R-3", "cell": {"a": 14.27, "c": 9.581}, "sites": [["Zn", "18f", 0.021, 0.215, 0.083], ["Zn", "18f", 0.021, 0.215, 0.417], ["Ge", "18f", 0.021, 0.215, 0.75], ["O", "18f", 0.001, 0.329, 0.75], ["O", "18f", 0.091, 0.221, 0.904], ["O", "18f", 0.091, 0.222, 0.597], ["O", "18f", 0.109, 0.223, 0.25]]}}, "measured": ["Measured at an unlisted temperature: a = 14.270 Å and c = 9.581 Å (Soviet Physics Crystallography 15, 387, 1970; COD 9014631). The relaxed volume is 1.8% smaller. In the measured cell, the relaxed fractional coordinates put every atom within 0.15 Å of its measured place."], "notes_on_the_results": {"notes": ["Relaxed Zn₂GeO₄: space group R-3, 42 atoms in the primitive cell, 13.17 Å³ per atom, 4.82 g/cm³", "Neighbours: Zn1 and Zn2 have 4 O at 1.93 to 1.97 Å [ZnO₄ tetrahedron, angles 102 to 117°]. Ge has 4 O (2 at 1.75 and 2 at 1.76 Å) [GeO₄ tetrahedron, angles 105 to 112°]. O1, O2, O3 and O4 have 1 Ge at 1.75 to 1.76 Å and 2 Zn at 1.93 to 1.97 Å. The shortest Zn–Ge distance is 3.16 Å and Zn–Zn 3.16 Å.", "DFT ends in this structure both from the starting structure and from a learned potential's guess.", "Formation energy: −1.749 eV per atom, from hcp Zn (space group P6_3/mmc), Ge (space group Fd-3m) and O₂ molecules.", "Magnetism: no moments survive from a start with parallel spins.", "Band gap (r²SCAN+D3): 2.76 eV, direct, at Γ."]}, "run_times": {"this_calculation": ["The learned potential PET-MAD, first guess at the structure, which DFT may not use (42 atoms): 16 s on 4 vCPUs (AMD EPYC).", "r²SCAN+D3 single point, 3 runs (42 atoms): from 10 s to 21 s (both of those: 3×3×3 k-mesh, spin-polarised) on 16 vCPUs, summing to 48 s.", "r²SCAN+D3 relaxation, 2 runs (42 atoms, 3×3×3 k-mesh, 5 steps): 12 to 18 s each on 16 vCPUs (AMD EPYC).", "r²SCAN+D3 single point with band energies, 2 runs (42 atoms, 3×3×3 k-mesh): 10 s (bands at 3 k-points) and 38 s (bands at 47 k-points) on 16 vCPUs (AMD EPYC).", "s-dftd3, D3 dispersion energies at several volumes (42 atoms): 2 s on 4 vCPUs (Intel Xeon).", "Together these used 35 vCPU-minutes."]}}